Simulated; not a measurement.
{"formula": "Na4Ge2Te5", "space_group": "P-1", "property": "Bader charges", "method": {"name": "r²SCAN+rVV10, with Bader's analysis of the density", "program": "our DFT code", "known_error": "In our tests on over 100 crystals, our DFT code's and VASP's mean charges of an element differed by 0.01 e in the median, and by about 0.3 e at most, in perchlorates, where our DFT code's match a calculation with all the electrons."}, "notes": ["Sites are numbered by element in the order of the structure's list, and are given only where an element's atoms differ by 0.05 e or more.", "A Bader charge is not an oxidation state: in a salt it's usually smaller, and in an alloy it also counts how the atoms share the space.", "Our own script averages the atoms' charges, and gives any maximum of the density on a bond between two like atoms of a non-metal or metalloid to those atoms.", "The values leave out spin–orbit coupling.", "The remaining notes are on the crystal's structure and ground state.", "The gap in r²SCAN+rVV10 is typically 20 to 30% too narrow, by our tests."], "values": {"mean_charges_e": {"Na": 0.85, "Ge": 0.37, "Te": -0.83}, "charges_of_unlike_sites_e": {"Te1": -0.89, "Te2": -0.9, "Te3": -0.58, "Te4": -0.89, "Te5": -0.87}, "mean_basin_volumes_Å3": {"Na": 10.5, "Ge": 20.2, "Te": 50.6}}, "structure": {"cell": {"a": 7.854, "b": 9.553, "c": 10.608, "alpha": 68.74, "beta": 70.84, "gamma": 68.13}, "sites": [["Na", "2i", 0.0334, 0.2638, 0.4828], ["Na", "2i", 0.1812, 0.0489, 0.086], ["Na", "2i", 0.2252, 0.5591, 0.076], ["Na", "2i", 0.3745, 0.3652, 0.6912], ["Ge", "2i", 0.3943, 0.7617, 0.6446], ["Ge", "2i", 0.4151, 0.9391, 0.7552], ["Te", "2i", 0.1016, 0.6695, 0.7877], ["Te", "2i", 0.1029, 0.1559, 0.7819], ["Te", "2i", 0.302, 0.9434, 0.4059], ["Te", "2i", 0.3085, 0.4701, 0.3751], ["Te", "2i", 0.4885, 0.234, 0.0167]], "relaxed_in": "r²SCAN+rVV10", "starting_structure": "a measured one from the Crystallography Open Database"}, "ground_state": {"method": "r²SCAN+rVV10", "program": "our DFT code", "energy_above_hull_meV_per_atom": 0, "magnetic_order": "none"}, "run_times": {"this_property": ["Our DFT code, r²SCAN+rVV10 single point with Bader charges (22 atoms, 60 k-points): 34 s on 16 vCPUs (AMD EPYC)."]}}